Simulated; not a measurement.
{"formula": "CuAg8In2", "space_group": "C2/m", "property": "Bader charges", "method": {"name": "r²SCAN, with Bader's analysis of the density", "program": "our DFT code", "known_error": "In our tests on over 100 crystals, our DFT code's and VASP's mean charges of an element differed by 0.01 e in the median, and by about 0.3 e at most, in perchlorates, where our DFT code's match a calculation with all the electrons."}, "notes": ["Sites are numbered by element in the order of the structure's list, and are given only where an element's atoms differ by 0.05 e or more.", "A Bader charge is not an oxidation state: in a salt it's usually smaller, and in an alloy it also counts how the atoms share the space.", "Our own script averages the atoms' charges, and gives any maximum of the density on a bond between two like atoms of a non-metal or metalloid to those atoms.", "Electrons between the atoms, as in an electride, count as an atom's unless the density has a maximum there."], "structure": {"cell": {"a": 14.755, "b": 4.174, "c": 6.603, "beta": 107.1}, "sites": [["Cu", "2a", 0, 0, 0], ["Ag", "4i", 0.0872, 0, 0.4403], ["Ag", "4i", 0.1738, 0, 0.912], ["Ag", "4i", 0.3691, 0, 0.8261], ["Ag", "4i", 0.4577, 0, 0.2687], ["In", "4i", 0.2774, 0, 0.3509]], "relaxed_in": "r²SCAN", "starting_structure": "a calculated one from the Alexandria database"}, "values": {"mean_charges_e": {"Cu": 0.12, "Ag": -0.11, "In": 0.37}, "charges_of_unlike_sites_e": {"Ag1": -0.12, "Ag2": -0.13, "Ag3": -0.12, "Ag4": -0.06}, "mean_basin_volumes_Å3": {"Cu": 13.8, "Ag": 17.9, "In": 18.8}}, "ground_state": {"method": "r²SCAN", "program": "our DFT code", "energy_above_hull_meV_per_atom": 56, "magnetic_order": "none"}, "run_times": {"this_property": ["Our DFT code, r²SCAN single point with Bader charges (11 atoms, 450 k-points): 18 s on 16 vCPUs (AMD EPYC)."]}}